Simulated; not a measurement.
{"formula": "Y2MnHfO6", "space_group": "P2_1/c", "property": "refractive index and optical absorption", "method": {"name": "r²SCAN+U by independent particles, moved to HSE06's gap, without excitons, local fields, phonons or spin–orbit coupling", "program": "dft", "known_error": "We have no test on magnets, and in our tests on 54 other crystals with direct gaps over 1.2 eV, it missed the refractive index measured below the gap by 3% on average."}, "notes": ["In a magnet one shift for all transitions is crude, and those within an ion's own shell, which colour many such crystals, are missing.", "The onsets share the error of HSE06's gap. We have no test on such salts of divalent manganese, and in our tests on ten ionic halides without moments, to which it gave 4 to 6 eV, HSE06 was 1.1 to 2.6 eV narrower than the measured band gap.", "The remaining notes are on the crystal's structure and ground state.", "In our tests on oxides of divalent Mn or Ni, the gap in r²SCAN with a U was mostly too narrow, by up to 1.8 eV.", "r²SCAN+U can choose the wrong magnetic order, or give one to a crystal that really has none."], "structure": {"cell": {"a": 5.441, "b": 5.735, "c": 9.631, "beta": 122.97}, "sites": [["Y", "4e", 0.2187, 0.0626, 0.7432], ["Mn", "2a", 0, 0, 0], ["Hf", "2d", 0.5, 0, 0.5], ["O", "4e", 0.1319, 0.1892, 0.437], ["O", "4e", 0.2322, 0.7045, 0.4182], ["O", "4e", 0.4014, 0.0675, 0.2616]], "relaxed_in": "r²SCAN+U (U = 1.7 eV on Mn)", "starting_structure": "a calculated one from the Open Quantum Materials Database"}, "values": {"refractive_index_at_long_wavelengths": 2.0, "electronic_permittivity": 4.02, "refractive_index_at_589_nm": 2.04, "refractive_index_at_589_nm_by_polarisation": {"at 22° from c": 2.0, "at 11° from a": 2.06, "along b": 2.06}, "birefringence_at_long_wavelengths": 0.05, "birefringence_at_589_nm": 0.055, "abbe_number": 41, "onset_of_direct_absorption_at_1_per_μm_eV": 4.65, "onset_above_band_gap_eV": 0.02, "onset_of_direct_absorption_at_10_per_μm_eV": 5.83, "direct_absorption_at_589_nm_per_μm": 0, "efficiency_of_an_ideal_solar_cell_0.5_μm_thick_by_direct_absorption_percent": 0.0}, "ground_state": {"method": "r²SCAN+U", "program": "dft", "energy_above_hull_meV_per_atom": 42, "magnetic_order": "antiferromagnetic"}, "notes_on_the_results": {"notes": ["Every transition is moved up by 1.00 eV, which makes the least direct gap 4.63 eV, as in HSE06. That is also its band gap.", "The transition across r²SCAN+U's least direct gap is weak: its Kane energy 2|p|²/m is 0.31 eV, as a mean over polarisations. That is summed over the 2 transitions within about 0.03 eV of the lowest. The first transition at that point whose mean Kane energy is 1 eV or more lies 2.25 eV higher.", "Some polarisation reaches 1 per μm at 4.63 eV, and at 5.21 eV all of them do, a spread of 0.58 eV. The first polarisation lies along b and the last at 49° from a, 90° apart.", "Up to 12 eV, the mean ε₂, smoothed by 0.1 eV, has a peak of 6.5 at 8.7 eV."]}, "run_times": {"this_property": ["HSE06 single point with band energies (40 atoms, 12 k-points, bands at 6 k-points, spin-polarised): 51 s on 32 vCPUs (AMD EPYC).", "r²SCAN+U single point with independent-particle optics (40 atoms, 80 k-points, 390 bands, k·p interpolation between the k-points, spin-polarised): 6.1 min on 16 vCPUs (AMD EPYC).", "r²SCAN+U single point with independent-particle optics (40 atoms, 80 k-points, 1 k-point for the optics, 146 empty bands, spin-polarised): 2.2 min on 16 vCPUs (AMD EPYC).", "Together these used 2.7 vCPU-hours."]}}